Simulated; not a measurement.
{"formula": "HfPd3", "space_group": "P6_3/mmc", "property": "relaxed structure and ground state", "method": {"name": "vdW-DF2", "program": "VASP 6.6.1", "in_general": "The crystal is relaxed with density functional theory in VASP, a plane-wave PAW code, using vdW-DF2, a nonlocal van der Waals functional, with spin. DFT starts from a learned potential's guess (PET-MAD or PET-OMat) where that lies near the starting structure, and from the starting structure too where the guess goes far. A few collinear magnetic orders are tried wherever a moment survives, and the relaxation keeps the starting symmetry unless such an order lowers it. All this is at 0 K, for perfectly ordered crystals, without zero-point energy, spin–orbit coupling or a Hubbard U. VASP gives the energies, forces and stresses, and our own optimiser moves the atoms and the cell, with the stress corrected for the finite cutoff."}, "structure": {"cell": {"a": 5.819, "c": 9.561}, "sites": [["Hf", "2a", 0, 0, 0], ["Hf", "2c", "1/3", "2/3", 0.25], ["Pd", "6g", 0.5, 0, 0], ["Pd", "6h", 0.8325, 0.665, 0.25]], "relaxed_in": "vdW-DF2", "starting_structure": "a measured one from the Crystallography Open Database", "before_relaxation": {"space_group": "P6_3/mmc", "cell": {"a": 5.595, "c": 9.192}, "sites": [["Hf", "2a", 0, 0, 0], ["Hf", "2c", "1/3", "2/3", 0.25], ["Pd", "6g", 0.5, 0, 0], ["Pd", "6h", 0.833, 0.666, 0.25]]}}, "values": {"volume_Å3_per_atom": 17.52, "density_g_per_cm3": 11.79, "formation_energy_eV_per_atom": -0.791, "band_gap_eV": 0.0, "magnetic_order": "none"}, "measured": ["Measured at an unlisted temperature: a = 5.595 Å and c = 9.192 Å (Transactions of the Metallurgical Society of AIME 215, 976, 1959; COD 1523506). The relaxed volume is 12.5% larger. In the measured cell, the relaxed fractional coordinates put every atom within 0.01 Å of its measured place."], "notes_on_the_results": {"notes": ["Relaxed HfPd₃: space group P6_3/mmc, 16 atoms in the primitive cell, 17.52 Å³ per atom, 11.79 g/cm³", "Neighbours: Hf1 has 12 Pd (6 at 2.91 and 6 at 2.93 Å) [cuboctahedron]. Hf2 has 12 Pd (6 at 2.91 and 6 at 2.92 Å) [anticuboctahedron]. Pd1 has 4 Hf (2 at 2.91 and 2 at 2.92 Å) and 8 Pd (4 at 2.91 and 4 at 2.92 Å) [cuboctahedron]. Pd2 has 8 Pd (2 at 2.89 and 6 at 2.92 Å) and 4 Hf (2 at 2.91 and 2 at 2.93 Å) [anticuboctahedron].", "Formation energy: −0.791 eV per atom, from hcp Hf (space group P6_3/mmc) and fcc Pd (space group Fm-3m, ferromagnetic in vdW-DF2, unlike the real metal).", "Magnetism: no moments. No lower state came from starting with parallel spins.", "Band gap (vdW-DF2): none, so it is a metal. Its electrons could fill whole bands, but these overlap the next by at least 1.14 eV. The density of states at the Fermi level, averaged over about 0.1 eV, is 0.19 per eV per atom."]}, "run_times": {"this_calculation": ["VASP, vdW-DF2 single point, 4 runs (16 atoms): from 2.0 min (32 k-points, spin-polarised, light settings) to 7.4 min (245 k-points) on 32 vCPUs, summing to 18 min.", "The learned potential PET-OMat, finite-difference Hessian to precondition DFT's relaxation (16 atoms): 14 s on 4 vCPUs (AMD EPYC).", "VASP, vdW-DF2 relaxation (16 atoms, 100 k-points, 3 steps): 8.9 min on 32 vCPUs (AMD EPYC).", "VASP, vdW-DF2 single point with band energies (16 atoms, 196 k-points, bands at 60 k-points): 12 min on 32 vCPUs (AMD EPYC).", "Together these used 21 vCPU-hours."]}}